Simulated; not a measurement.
{"formula": "Mg2GaPN4", "space_group": "Pmn2_1", "property": "electronic permittivity and Born charges", "method": {"name": "HSE06 perturbation theory, with the ions held, on the structure from r²SCAN", "program": "dft", "known_error": "In our tests of HSE06 on 19 crystals without moments, the electronic permittivity was typically 2% from the measured one, and at worst 35% too low."}, "notes": ["Those differ slightly, which adds to the error of any difference between the runs, and can by itself fail a check.", "The indices and the reflectance, at normal incidence, hold well below the gap and above the vibrations, and the polarisability is by Clausius and Mossotti's relation. A single permittivity is a mean over directions, and the single index and the reflectance follow from the mean electronic permittivity. The principal indices are listed lowest first, and the birefringence is their spread.", "Tensors have x along a and y in the plane of a and b, and a Born tensor is that of the atom at its site's listed position, with a row for each direction of the field. An element's sites are numbered in the structure's order.", "The structure's stability wasn't tested in HSE06.", "The remaining notes are on the crystal's structure and ground state.", "The gap in r²SCAN is typically 20 to 30% too narrow, by our tests."], "caution": "Some of these results are doubtful; see the notes after them.", "values": {"electronic_permittivity": 4.22, "refractive_index": 2.05, "principal_refractive_indices": [1.999, 2.059, 2.105], "birefringence": 0.106, "reflectance_below_the_gap": 0.119, "electronic_polarisability_Å3_per_formula_unit": 10.9, "electronic_permittivity_tensor": [[4.43, 0, 0], [0, 4.0, 0], [0, 0, 4.24]], "born_charges_e": [{"site": "Mg", "mean": 1.96, "tensor": [[1.72, 0.08, -0.02], [0.05, 2.14, 0], [0.03, 0.13, 2.03]]}, {"site": "Ga", "mean": 2.71, "tensor": [[3.12, 0, 0], [0, 2.17, -0.05], [0, 0.3, 2.83]]}, {"site": "P", "mean": 3.34, "tensor": [[3.84, 0, 0], [0, 2.81, 0.17], [0, -0.55, 3.37]]}, {"site": "N1", "mean": -2.44, "tensor": [[-1.98, 0, 0], [0, -2.72, 0.44], [0, 0.63, -2.62]]}, {"site": "N2", "mean": -2.44, "tensor": [[-1.94, 0, 0], [0, -2.0, -0.33], [0, -0.17, -3.38]]}, {"site": "N3", "mean": -2.54, "tensor": [[-3.24, -0.42, -0.28], [-0.28, -2.27, -0.23], [-0.21, -0.1, -2.12]]}]}, "structure": {"cell": {"a": 6.144, "b": 5.633, "c": 5.075}, "sites": [["Mg", "4b", 0.2479, 0.171, 0], ["Ga", "2a", 0, 0.3542, 0.4933], ["P", "2a", 0, 0.6644, 0.9904], ["N", "2a", 0, 0.3924, 0.1112], ["N", "2a", 0, 0.6553, 0.667], ["N", "4b", 0.2226, 0.8126, 0.089]], "relaxed_in": "r²SCAN", "starting_structure": "a calculated one from the Alexandria database"}, "ground_state": {"method": "r²SCAN", "program": "dft", "energy_above_hull_meV_per_atom": 34, "magnetic_order": "none"}, "notes_on_the_results": {"notes": ["The field's k-mesh was a little too coarse. So HSE06's response is corrected by two thirds of the change that r²SCAN shows from that mesh to a converged one, since HSE06's electronic permittivity changed by about that share in our tests. Uncorrected, the mean electronic permittivity is 4.20."]}, "run_times": {"this_property": ["HSE06 single point (16 atoms, 3×3×3 k-mesh): 16 s on 16 vCPUs (AMD EPYC).", "HSE06 DFPT permittivity and Born charges with their ground state (16 atoms, 3×3×3 k-mesh): 10 min on 16 vCPUs (AMD EPYC).", "r²SCAN DFPT permittivity and Born charges with their ground state (16 atoms, 3×3×3 k-mesh): 1.7 min on 4 vCPUs (AMD EPYC).", "r²SCAN DFPT permittivity and Born charges with their ground state (16 atoms, 54 k-points, further k-points of its own for the field's response): 17 s on 16 vCPUs (AMD EPYC).", "Together these used 2.9 vCPU-hours."]}}